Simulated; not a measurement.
{"formula": "Hf4TiN5", "space_group": "I4/m", "property": "surface energy and work function", "of": {"face": "(1 1 0)", "terminations": ["HfN, with TiN at 0.99 Å beneath it as cut", "HfN, with HfN at 0.99 Å, HfN at 2.01 Å and TiN at 3.00 Å beneath it as cut"]}, "method": {"name": "r²SCAN on a slab", "program": "dft", "known_error": "In our r²SCAN tests on four faces of Fe and Ni, work functions were 0.25 to 1.0 eV too low, and Fe's mean surface energy matched measurement; other magnets' are untested."}, "notes": ["The slab was started in the crystal's magnetic order, and no other was tried at the face.", "The surface stress is rough: in our test on one face of a metal, it went from 0.8 to 1.9 N/m with the mesh and the thickness.", "The moments are sizes, for each element's outermost atoms, however deep those lie. Each is within a sphere whose radius is about 0.4 of its atom's shortest bond, so a change in that bond at the face changes the value by that alone.", "The cut breaks 31.2 Hf–Hf (3.17 to 3.21 Å), 22.3 Hf–N (2.24 to 2.27 Å), 13.4 Hf–Ti (3.15 to 3.17 Å) and 4.5 Ti–N (2.24 Å) bonds per nm², for the two new faces together.", "The slab's two sides differ, so its energy and stress are their means, and any pair of numbers is in the order of the terminations.", "The slab is bare and stoichiometric. A learned potential (PET-OMat) chose its cut and starting positions, from which r²SCAN relaxed it, with its middle held. A reconstruction may have been missed, and no other thickness was tried.", "The values leave out spin–orbit coupling."], "caution": "The crystal's structure or ground state is in some doubt; see the notes after the results.", "structure": {"cell": {"a": 7.09, "c": 4.479}, "sites": [["Hf", "8h", 0.2015, 0.3961, 0], ["Ti", "2a", 0, 0, 0], ["N", "2b", 0, 0, 0.5], ["N", "8h", 0.0994, 0.6994, 0]], "relaxed_in": "r²SCAN", "starting_structure": "a calculated one from the Alexandria database", "slab": {"atoms": 30, "thickness_A": 15.0, "surface_cell": {"a": 4.48, "b": 5.49, "gamma": 65.9}}}, "values": {"mean_surface_energy_J_per_m2": 2.22, "work_function_eV": [2.55, 2.94], "mean_tensile_surface_stress_averaged_over_directions_N_per_m": 2.4, "outer_atoms_move_out_from_slab_middle_A": [{"N": -0.06, "Hf": -0.11}, {"Hf": -0.14, "N": -0.06}], "moment_within_spheres_of_topmost_atoms_μB": [{"Ti": 0.15}, {"Ti": 0.24}], "their_moment_within_spheres_in_the_crystal_μB": [{"Ti": 0.33}, {"Ti": 0.33}]}, "ground_state": {"method": "r²SCAN", "program": "dft", "energy_above_hull_meV_per_atom": 37, "magnetic_order": "ferromagnetic"}, "notes_on_the_results": {"notes": ["The remaining notes are on the crystal's structure and ground state.", "DFT often gives a metal weak moments that the real one lacks, so this one's may not be real."]}, "run_times": {"this_property": ["The learned potential PET-OMat, first guess at the structure, which DFT may not use (10 atoms): 8 s on 4 vCPUs (AMD EPYC).", "The learned potential PET-OMat, screening and relaxations of candidate slabs, 4 runs (at most 96 atoms): from 30 s (1 face) to 2.3 min (14 faces) on 16 vCPUs (AMD EPYC), summing to 5.1 min.", "r²SCAN relaxation in a fixed cell, 5 runs (spin-polarised, cell with vacuum): from 1.8 min (30 atoms, 54 k-points, 7 steps) to 11 min (60 atoms, 27 k-points, 7 steps) on 16 vCPUs, summing to 24 min.", "r²SCAN single point, 9 runs: from 27 s (10 atoms, 13×13×13 k-mesh, spin-polarised) to 4.3 min (60 atoms, 52 k-points, spin-polarised, cell with vacuum) on 16 vCPUs (AMD EPYC), summing to 17 min.", "Together these used 13 vCPU-hours.", "These runs were for 4 cuts of its faces together."]}}